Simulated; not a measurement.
{"material": "amorphous SiO₂/largely crystalline HfO₂ with an oxide layer of 50% La and 50% Pm", "family": "dipole layers between amorphous silica and largely crystalline hafnia", "design": {"dopant": "La", "codopant": "Pm", "share": 50}, "added_cations_1e14_per_cm2": {"La": 3.63, "Pm": 3.63}, "method": "Learned potentials made this structure. NEP89 quenched the two films, and PET-MAD relaxed them, and then, with every mass set to 25 u, melted the middle of the stack at 5000 K, held it at 3200 K for 4.5 ps, cooled it to 1400 K in 9 ps and then to 100 K, and relaxed it. r²SCAN in our DFT code at 500 eV (PAW, Γ point, dipole correction) then relaxed it for up to 12 steps, towards 0.12 eV/Å. Atoms tagged 0 stayed where the potentials put them, and those tagged 2 moved as one body. The undoped stacks' and crystalline oxides' values were calculated beforehand in our DFT code, with the same PAW files. A threshold shift is the vacuum step of a blank, which is the same stack with a layer of HfO₂, less this stack's. The learned potential is poor for open 4f shells, so it melted La in place of Pm, and only the DFT relaxation tells the two apart. There Pm is trivalent, with its 4f electrons held in the core, so their levels are left out of the gap.", "check_against_measurements": "This method missed its check: for six elements, differences between mean shifts were 0.32 V off, where 0.25 was allowed and predicting no change gives 0.44. That supports a large change's direction, and not its size. The other quantities are unchecked. No measured shift was compared for Pm.", "limits": "There is no silicon channel, gate metal or fixed charge, and the layer was put at the interface by hand. The potentials have no explicit long-range electrostatics. PET-MAD's energies favour large dipoles more than r²SCAN's do, so it probably exaggerates differences between layers. The slab's free faces can set its gap. The melt's height is fixed by an assumed volume for each oxide, which the added thickness mostly repeats.", "note": "This is one small glass. Its step scatters from glass to glass by 0.6 to 1.2 V, depending on the layer, so only the mean of many is a prediction. A state's shares are as our DFT code divides it among the atoms, and another division would give other shares.", "caution": "Some of these results are doubtful; see the notes after them.", "zero_of_the_shifts": "The blank only adds HfO₂ to HfO₂, which should shift nothing, yet its vacuum step lies 0.26 ± 0.05 V from that of the stack with no layer, for an unknown cause. So the zero of these shifts is unsure by about that much, and those from the blank were mostly more negative than the measured ones.", "threshold_shift_of_all_cells_V": {"mean": -0.675, "standard_error": 0.064, "cells": 128, "mean_from_the_stack_with_no_layer": -0.411}, "r2SCAN": {"vacuum_step_hafnia_less_silica_eV": -1.943, "slab_gap_eV": 3.932, "highest_filled_state_shares": {"O": 0.9, "Si": 0.01, "Hf": 0.01, "Pm": 0.02, "La": 0.06}, "lowest_empty_state_shares": {"O": 0.39, "Si": 0.0, "Hf": 0.61, "Pm": 0.0, "La": 0.0}, "threshold_shift_V": 0.853, "largest_force_left_eV_per_angstrom": 0.101, "dopants": {"La": {"effective_coordination_number": 5.67, "oxygen_bond_angstrom": 2.475, "share_of_its_oxygens_on_Si": 0.29, "share_of_its_oxygens_on_Hf": 0.59}, "Pm": {"effective_coordination_number": 5.44, "oxygen_bond_angstrom": 2.381, "share_of_its_oxygens_on_Si": 0.47, "share_of_its_oxygens_on_Hf": 0.35}}, "Si_O_Si_bridges": 44, "oxygens_on_one_Si": 9, "O_O_bonds": 0}, "structure_from_the_learned_potentials": {"cell_angstrom": [10.5, 10.5, 29.0], "elements": "O O O Si O O Si Si O O O O O O Si O O Si Si O O O Si O O Si Si Si Si O O O Si Si O O O O O O O O O Si O Si O O O O O O Si Si Si O Si O Si O Si O O Si O Si Si O O O O O O O Hf Hf O O O Hf O O O Hf O Hf Hf O O O O Hf O Hf O O Hf O Hf O Hf O O Hf O Hf O O O O O O Hf O O O O Hf Hf Hf O O O O O Hf O Hf O O O Hf Hf Hf O O Hf O Hf O O O O O Pm O Pm O O O O O La O O La O O Pm La O O Pm La", "tags": "01010100010011000111100111110000001010000111001100110011100000001111001121211112211112222111111121111222212212222111221122211112121121122122112111111111111111111111", "positions_angstrom": [[1.491, 1.993, 8.699], [1.82, 4.291, 9.949], [9.067, 2.102, 5.193], [6.076, 9.661, 10.709], [9.126, 8.83, 7.35], [2.764, 6.158, 12.56], [10.117, 4.784, 8.074], [3.852, 3.66, 6.362], [1.049, 8.034, 7.417], [5.172, 8.485, 10.066], [8.272, 7.332, 5.35], [5.706, 0.946, 7.92], [7.263, 2.105, 9.673], [0.347, 10.135, 8.806], [5.2, 6.271, 6.976], [8.322, 10.027, 5.155], [3.523, 3.583, 7.922], [1.16, 0.703, 9.647], [2.876, 4.474, 12.761], [1.504, 3.852, 12.25], [9.036, 8.11, 11.821], [2.605, 4.09, 5.45], [10.39, 8.672, 8.353], [2.55, 0.083, 10.273], [0.11, 5.917, 11.646], [9.934, 1.833, 12.094], [8.021, 8.596, 12.967], [0.444, 4.411, 10.977], [1.323, 4.971, 5.824], [8.034, 4.657, 5.547], [4.728, 7.453, 5.97], [4.507, 6.543, 8.424], [7.152, 0.854, 8.671], [3.943, 8.838, 6.266], [2.866, 7.494, 10.191], [4.949, 4.838, 6.272], [9.948, 4.694, 9.637], [9.481, 3.463, 7.37], [6.614, 1.457, 5.474], [8.233, 0.871, 7.452], [0.058, 4.29, 5.084], [7.2, 10.004, 9.602], [3.099, 3.143, 16.745], [3.992, 7.915, 9.097], [1.112, 4.947, 7.452], [1.286, 8.006, 5.805], [0.262, 1.036, 10.956], [3.646, 2.414, 10.251], [4.82, 10.1, 5.84], [6.773, 6.34, 7.238], [9.773, 3.376, 11.652], [10.226, 7.701, 9.621], [9.26, 3.594, 5.753], [5.319, 1.043, 6.33], [2.617, 3.13, 9.176], [5.153, 0.468, 11.05], [3.598, 1.03, 11.131], [9.29, 6.03, 7.435], [9.034, 8.709, 5.726], [0.013, 8.662, 5.076], [8.076, 6.075, 6.354], [2.578, 8.879, 5.416], [1.52, 6.485, 5.327], [8.101, 0.973, 5.829], [3.518, 8.544, 12.715], [2.612, 7.615, 11.79], [10.325, 7.43, 11.197], [1.092, 8.234, 11.892], [3.565, 8.89, 7.845], [4.25, 2.17, 5.934], [2.846, 4.245, 14.378], [8.391, 1.368, 12.335], [6.952, 5.6, 23.217], [3.381, 0.934, 18.839], [4.24, 5.837, 23.317], [4.585, 9.457, 19.413], [0.282, 9.143, 17.777], [0.561, 1.804, 17.739], [5.122, 4.543, 18.538], [4.356, 1.935, 23.356], [8.264, 0.486, 23.359], [6.848, 4.648, 16.261], [8.182, 2.118, 18.206], [9.672, 9.384, 19.773], [8.277, 9.527, 18.467], [7.021, 7.528, 22.531], [1.457, 3.793, 21.748], [5.318, 7.55, 23.75], [0.037, 3.718, 23.336], [2.846, 9.001, 18.321], [2.908, 6.264, 17.784], [3.857, 2.829, 18.432], [6.392, 1.875, 14.1], [9.431, 8.945, 16.095], [8.596, 1.338, 20.914], [9.033, 2.896, 15.133], [9.614, 9.308, 23.152], [2.421, 6.938, 20.302], [3.931, 5.819, 19.549], [0.045, 6.309, 17.897], [9.855, 2.1, 19.3], [8.08, 8.286, 23.924], [8.367, 6.41, 21.386], [9.23, 5.337, 22.911], [5.747, 2.184, 21.924], [1.792, 0.179, 17.748], [2.77, 2.344, 22.275], [4.95, 5.624, 21.502], [8.288, 7.443, 16.204], [2.385, 5.25, 22.754], [3.034, 0.227, 23.516], [8.539, 9.241, 21.442], [6.442, 4.106, 21.769], [5.699, 2.243, 17.544], [3.385, 9.787, 21.159], [2.84, 3.984, 19.953], [10.313, 6.997, 23.397], [4.229, 9.164, 22.986], [7.043, 3.847, 18.116], [8.216, 1.268, 14.43], [4.687, 3.885, 23.831], [5.548, 0.245, 23.477], [8.075, 3.524, 22.815], [5.54, 9.527, 17.544], [7.697, 5.845, 18.434], [9.366, 5.843, 19.476], [7.308, 3.931, 20.121], [9.441, 2.029, 22.693], [8.169, 0.179, 16.179], [0.262, 0.58, 23.304], [4.754, 6.284, 15.123], [6.912, 0.454, 17.86], [6.884, 0.344, 21.851], [1.474, 7.483, 18.553], [0.101, 1.401, 13.538], [2.933, 7.578, 23.212], [1.743, 0.448, 21.783], [10.469, 7.609, 20.085], [1.349, 7.055, 22.005], [5.854, 8.999, 21.583], [0.438, 2.157, 21.21], [0.149, 5.352, 21.338], [0.891, 9.024, 22.12], [0.691, 0.18, 19.852], [2.123, 6.36, 15.394], [6.854, 4.634, 13.266], [1.737, 10.09, 13.662], [6.709, 9.149, 12.119], [4.414, 4.189, 12.364], [8.736, 9.61, 14.01], [9.95, 3.988, 19.242], [7.475, 7.29, 13.711], [6.139, 7.1, 17.039], [0.591, 8.329, 15.125], [0.386, 5.063, 15.208], [8.618, 5.278, 14.742], [3.157, 1.164, 12.651], [1.95, 0.428, 15.804], [5.437, 6.51, 13.004], [5.1, 3.573, 15.077], [5.066, 7.482, 19.273], [6.144, 0.323, 19.802], [0.956, 2.842, 15.445], [6.574, 2.837, 11.685]]}, "structure_after_r2SCAN": {"cell_angstrom": [10.5, 10.5, 29.0], "elements": "O O O Si O O Si Si O O O O O O Si O O Si Si O O O Si O O Si Si Si Si O O O Si Si O O O O O O O O O Si O Si O O O O O O Si Si Si O Si O Si O Si O O Si O Si Si O O O O O O O Hf Hf O O O Hf O O O Hf O Hf Hf O O O O Hf O Hf O O Hf O Hf O Hf O O Hf O Hf O O O O O O Hf O O O O Hf Hf Hf O O O O O Hf O Hf O O O Hf Hf Hf O O Hf O Hf O O O O O Pm O Pm O O O O O La O O La O O Pm La O O Pm La", "tags": "01010100010011000111100111110000001010000111001100110011100000001111001121211112211112222111111121111222212212222111221122211112121121122122112111111111111111111111", "positions_angstrom": [[1.491, 1.993, 8.699], [1.851, 4.314, 9.906], [9.067, 2.102, 5.193], [6.081, 9.653, 10.635], [9.126, 8.83, 7.35], [2.761, 6.309, 12.539], [10.117, 4.784, 8.074], [3.852, 3.66, 6.362], [1.049, 8.034, 7.417], [5.161, 8.44, 10.079], [8.272, 7.332, 5.35], [5.706, 0.946, 7.92], [7.278, 2.12, 9.638], [0.416, 10.129, 8.735], [5.2, 6.271, 6.976], [8.322, 10.027, 5.155], [3.523, 3.583, 7.922], [1.197, 0.681, 9.611], [2.913, 4.63, 12.705], [1.574, 3.929, 12.216], [8.95, 7.741, 12.158], [2.605, 4.09, 5.45], [10.39, 8.672, 8.353], [2.595, 0.096, 10.246], [0.205, 5.957, 11.604], [9.967, 1.838, 11.994], [7.93, 8.658, 13.049], [0.508, 4.454, 10.934], [1.323, 4.971, 5.824], [8.034, 4.657, 5.547], [4.728, 7.453, 5.97], [4.507, 6.543, 8.424], [7.152, 0.854, 8.671], [3.943, 8.838, 6.266], [2.793, 7.554, 10.153], [4.949, 4.838, 6.272], [9.973, 4.767, 9.632], [9.481, 3.463, 7.37], [6.614, 1.457, 5.474], [8.233, 0.871, 7.452], [0.058, 4.29, 5.084], [7.211, 9.971, 9.537], [3.101, 3.499, 16.651], [3.968, 7.913, 9.09], [1.112, 4.947, 7.452], [1.286, 8.006, 5.805], [0.276, 0.97, 10.909], [3.693, 2.443, 10.206], [4.82, 10.1, 5.84], [6.773, 6.34, 7.238], [9.878, 3.383, 11.565], [10.058, 7.844, 9.71], [9.26, 3.594, 5.753], [5.319, 1.043, 6.33], [2.622, 3.127, 9.16], [5.188, 0.466, 10.957], [3.659, 1.056, 11.064], [9.29, 6.03, 7.435], [9.034, 8.709, 5.726], [0.013, 8.662, 5.076], [8.076, 6.075, 6.354], [2.578, 8.879, 5.416], [1.52, 6.485, 5.327], [8.101, 0.973, 5.829], [3.484, 8.702, 12.607], [2.543, 7.746, 11.749], [10.258, 7.457, 11.261], [1.013, 8.347, 11.879], [3.565, 8.89, 7.845], [4.25, 2.17, 5.934], [2.874, 4.373, 14.304], [8.404, 1.456, 12.204], [7.146, 6.075, 22.929], [3.491, 1.384, 18.658], [4.433, 6.312, 23.029], [4.764, 9.894, 19.108], [0.443, 9.597, 17.542], [0.605, 2.178, 17.381], [5.284, 4.981, 18.249], [4.55, 2.41, 23.068], [8.457, 0.961, 23.071], [7.015, 5.038, 15.95], [8.325, 2.58, 17.937], [9.876, 9.825, 19.5], [8.391, 9.987, 18.336], [7.215, 8.003, 22.242], [1.651, 4.268, 21.46], [5.512, 8.025, 23.462], [0.231, 4.193, 23.048], [3.022, 9.462, 18.028], [3.085, 6.709, 17.512], [3.999, 3.26, 18.269], [6.473, 2.204, 13.978], [9.705, 9.26, 15.833], [8.764, 1.829, 20.637], [9.128, 3.177, 14.806], [9.808, 9.783, 22.864], [2.632, 7.408, 20.02], [4.154, 6.311, 19.253], [0.284, 6.732, 17.629], [10.013, 2.553, 19.008], [8.274, 8.761, 23.635], [8.56, 6.885, 21.098], [9.424, 5.812, 22.623], [5.941, 2.659, 21.635], [1.952, 0.644, 17.494], [2.964, 2.819, 21.987], [5.144, 6.1, 21.214], [8.635, 7.758, 16.005], [2.579, 5.725, 22.466], [3.228, 0.702, 23.228], [8.733, 9.716, 21.154], [6.635, 4.581, 21.481], [5.818, 2.688, 17.28], [3.568, 10.232, 20.879], [3.034, 4.464, 19.724], [10.507, 7.472, 23.108], [4.423, 9.639, 22.698], [7.196, 4.299, 17.838], [8.278, 1.515, 14.271], [4.881, 4.36, 23.543], [5.741, 0.72, 23.189], [8.268, 4.0, 22.527], [5.693, 10.014, 17.244], [7.893, 6.264, 18.114], [9.561, 6.278, 19.172], [7.51, 4.418, 19.838], [9.635, 2.504, 22.405], [8.385, 0.485, 16.002], [0.456, 1.055, 23.016], [4.705, 6.397, 14.907], [7.084, 0.882, 17.625], [7.077, 0.82, 21.563], [1.673, 7.945, 18.285], [0.136, 1.444, 13.45], [3.127, 8.053, 22.924], [1.937, 0.923, 21.495], [10.668, 8.048, 19.81], [1.543, 7.53, 21.717], [6.048, 9.474, 21.295], [0.623, 2.636, 20.92], [0.334, 5.818, 21.05], [1.085, 9.499, 21.831], [0.858, 0.669, 19.572], [2.224, 6.496, 15.31], [7.017, 5.033, 12.778], [1.876, 10.276, 13.56], [6.753, 9.145, 12.016], [4.456, 4.406, 12.296], [8.788, 9.756, 13.854], [10.183, 4.43, 18.977], [7.093, 7.659, 14.0], [6.377, 7.471, 16.568], [0.908, 8.564, 14.976], [0.444, 5.267, 15.025], [8.771, 5.514, 14.354], [3.264, 1.268, 12.58], [2.11, 0.806, 15.548], [5.395, 6.666, 12.826], [5.126, 3.844, 15.03], [5.277, 7.936, 18.94], [6.274, 0.808, 19.528], [0.997, 3.074, 15.17], [6.582, 3.049, 11.564]]}, "notes_on_the_results": {"known_limit": "Where our DFT code holds a lanthanide's 4f shell in the core, it uses pslibrary's PAW files with an added f projector. That projector was set by agreement with VASP, so a repeat in VASP isn't wholly independent. "}, "run_times": ["melt and quench of 2 cells with the learned potential PET-MAD, 64 runs (164 atoms): 2,078 to 4,706 s each on 4 vCPUs (AMD EPYC, Intel Xeon).", "r²SCAN relaxation in our DFT code, 128 runs (164 atoms): 149 to 1,070 s each on 16 vCPUs (AMD EPYC, Intel Xeon).", "HSE06 single point in our DFT code, 4 runs (164 atoms): 526 to 915 s each on 16 vCPUs (AMD EPYC, Intel Xeon)."]}